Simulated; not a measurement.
{"what": "Modifying a surface, as before an etch: added H, on bare Rh(111)", "coverage": "12 H atoms in the cell, which is 16.1 per nm², or 1 for each (1×1) cell of the unreconstructed face", "series": "The coverage changes, through 1, 3, 4, 6, 9, 12 and 18 in the cell.", "method": "Plane-wave PAW DFT in our DFT code, with a smooth cutoff centred on 570 eV, a shifted 4×4 mesh, a dipole correction, and Gaussian smearing of 0.2 eV, extrapolated to zero. Slabs and gases were relaxed in r²SCAN+rVV10. RPBE and rev-vdW-DF2 are single points on the r²SCAN+rVV10 structures and lattice, and of those only rev-vdW-DF2 has dispersion. The cell keeps the untreated lattice, so a modified layer can be strained. Energies have no zero-point, thermal or spin–orbit terms, and none is a barrier. Each slab's energy had a search for lower electronic states, spin-polarised ones included. Each gas is the lowest of a few shapes, in each functional's own lowest spin, which needn't be the measured ground state.", "starting_surface": "Rh₆₀, over 74.6 Å². The slab was cut from the bulk crystal, with 5 atomic layers. The lowest 2 are held at the bulk's places.", "search": "Basin hopping with short anneals, on the learned potentials PET-MAD-XS and PET-MAD-S (1.6), which have no spin, tried 28,341 structures, with the added atoms on the surface, in its bonds and beneath it. The lowest structures with other added elements were also tried here, first on a learned potential. The surface's own atoms could move, but none was added or lost. A structure didn't count if a molecule had come off (but for a hydride that hydrogen bonds hold), if two like added atoms had bonded, if one lay among the held atoms, or if it stood over 6 Å above the starting top. DFT calculated 16 of them and relaxed 2, with PET-MAD-S choosing the optimiser's steps. The lowest in this cell needn't be the real surface's form, nor one that it can reach.", "known_errors": "This kind's check against measurements passed for structures, and missed for energies and levels. In r²SCAN+rVV10, 25 bond lengths of adatoms on metals, Si and Ge were off by a mean 1.3% (0.03 Å), and the commonest site was right in all 30 layers, though for I on Ni(100) the lowest structure was a rebuilt one, and not the measured overlayer. It overbound H, O, Cl and I on metals by a mean 12% of the bond to the free atom (0.41 eV in 14 cases, against a mark of 8%), and by 28% in the four with a halogen. On those 14, rev-vdW-DF2 erred by 12% and RPBE by 5%. They take the lowest calculated coverage, which can be below the measured one. In r²SCAN+rVV10, eight changes of a work function, ionisation energy or electron affinity were off by a mean 38% (0.51 eV, against a mark of 25%), and 11 of 12 measured signs were right. The largest error was 87% (2.6 eV), for O on diamond, where the search found a rebuilt layer that the real surface needn't have. Against nine measured enthalpies of reactions among main-group gases, the bare electronic energies were off by a mean 2% (0.16 eV) in r²SCAN+rVV10, 8% in RPBE, 5% in rev-vdW-DF2 and 2% in HSE06. Against four of tungsten's fluorides, which also lack spin–orbit coupling, r²SCAN+rVV10 overbound by a mean 7% (0.9 eV). Removal energies haven't been checked against measurements, and aren't etch rates. They can jump by several eV between coverages, with how well the hole heals. Of about 1,600 whose remaining atoms another calculation also reached, a fifth were over 10% lower with the rest in its lowest known form. RPBE's removal energies can be far below the others'. In one test each on Si, TiN and HfO₂, relaxing the slabs in RPBE at its own volume raised them by 1, 5 and 19% (up to 0.65 eV), which closed under a fifth of that difference. A second search, twice as hard and from another seed, ended over 0.05 eV a cell above or below the first in 3 of 78 plain overlayers, and in 33 of 76 rebuilt layers. Those 33 differed by a median 3% of the mean reaction energy (0.04 eV), and four by over 10%. On the same structures and one k-point, VASP differed from our DFT code by a mean 0.7% in both 173 reaction energies (0.01 eV) and 100 removal energies (0.03 eV).", "doubts": ["Some of these results are doubtful; see the notes after them."], "lowest_structure_in_r²SCAN+rVV10": "The added atoms lie on the surface, and break none of its back bonds.", "reaction_energies_eV (negative is downhill)": [{"reaction": "1/2 H₂(g) → H(surface)", "mean_from_the_starting_surface": {"r²SCAN+rVV10": -0.59, "RPBE": -0.31, "rev-vdW-DF2": -0.48}, "methods_on_its_sign": "they agree", "mean_from_9_to_12_in_the_cell": {"r²SCAN+rVV10": -0.55, "RPBE": -0.25, "rev-vdW-DF2": -0.42}}, {"reaction": "H(g) → H(surface)", "mean_from_the_starting_surface": {"r²SCAN+rVV10": -2.93, "RPBE": -2.6, "rev-vdW-DF2": -2.91}, "methods_on_its_sign": "they agree"}], "taking_off_an_atom": {"about": "The energy to take one atom of the surface into the gas, alone or with ligands from within 5 Å. PET-MAD-S ranked up to 12 unlike atoms that have enough within that reach, mostly with only their own and the nearest others, and DFT relaxed what the easiest of those left behind. That had no further search, so each value is an upper bound on its reaction's energy in this cell. A lone atom was taken from a modified site. Bonds and moves are net changes, since a like atom can drop into the hole. Only these products were tried.", "from_this_surface": [{"leaves_as": "Rh(g)", "its_unpaired_electrons_in_r²SCAN+rVV10": 3, "energy_eV": {"r²SCAN+rVV10": 7.0, "RPBE": 5.9, "rev-vdW-DF2": 7.21}, "methods_on_the_sign": "they agree", "bonds_cut": {"Rh–Rh": 9, "Rh–H": 3}, "atoms_tried": 1, "largest_move_of_the_rest_Å": 0.2, "doubts": ["Some of these results are doubtful; see the notes after them."], "notes_on_the_results": {"doubts": ["It's magnetic in r²SCAN+rVV10 (5.7 μB over all atoms) but hardly or not at all in RPBE, so that may be r²SCAN's known excess of magnetism."]}}], "from_the_starting_surface": [{"leaves_as": "Rh(g)", "its_unpaired_electrons_in_r²SCAN+rVV10": 3, "energy_eV": {"r²SCAN+rVV10": 7.18, "RPBE": 6.11, "rev-vdW-DF2": 7.41}, "methods_on_the_sign": "they agree", "bonds_cut": {"Rh–Rh": 9}, "atoms_tried": 1, "largest_move_of_the_rest_Å": 0.04, "doubts": ["Some of these results are doubtful; see the notes after them."], "notes_on_the_results": {"doubts": ["It's magnetic in r²SCAN+rVV10 (10.7 μB over all atoms) but hardly or not at all in RPBE, so that may be r²SCAN's known excess of magnetism.", "In r²SCAN+rVV10 the program warned of: unconfirmed state.", "In RPBE the program warned of: unconfirmed state.", "In rev-vdW-DF2 the program warned of: unconfirmed state."]}}]}, "the_modified_layer": {"about": "All in r²SCAN+rVV10, as means over each group. For the surface's own atoms, two numbers are the values before and after the modification. Bonds are judged by distance. A back bond joins two of the starting surface's atoms, other than H and terminal groups, and counts as broken once it's 25% longer or another atom has gone into it. ICOHP (more negative for a stronger covalent bond, and not a bond energy) and the bond order ICOBI come from our DFT code's own, still provisional projection, and compare only between bonds of the same elements. Bader's charges are left out where their basins are in doubt. Löwdin's depend on the projection, and show only trends.", "added_atoms": [{"atoms": "12 H, bonded to 3 Rh, in an fcc hollow", "height_over_those_Å": 0.97, "Bader_charge_e": -0.15, "Löwdin_charge_e": -0.14, "H–Rh": {"length_Å": 1.827, "ICOHP_eV": -1.63, "ICOBI": 0.24}}], "lowest_and_highest_added_atom_over_the_starting_top_Å": [1.02, 1.02], "mean_distance_to_the_nearest_like_added_atom_Å": {"H": 2.68}, "the_surface's_atoms": [{"atoms": "12 Rh, bonded to 3 H of the added atoms", "rise_Å": 0.05, "Bader_charge_e": [-0.05, 0.13], "change_of_Löwdin_charge_e": 0.15, "size_of_the_Hirshfeld_moment_μB": [0.26, 0.04], "back_bonds_an_atom": {"before": 9.0, "kept": 9.0}, "kept_back_bonds": {"to": "Rh", "length_Å": [2.668, 2.683], "ICOHP_eV": [-1.27, -1.08], "ICOBI": [0.255, 0.2]}}], "broken_back_bonds_in_the_cell": 0, "the_cell's_net_and_summed_absolute_moments_μB": {"before": [8.81, 10.3], "after": [2.22, 5.5], "note": "3.8 of that last sum lies on the held atoms at the slab's back, and not in the modified layer."}}, "levels_eV": {"work_function_before_and_after": {"r²SCAN+rVV10": [5.24, 5.27], "RPBE": [4.99, 5.0], "rev-vdW-DF2": [5.44, 5.35]}, "its_change": {"r²SCAN+rVV10": 0.03, "RPBE": 0.01, "rev-vdW-DF2": -0.09}}, "other_structures": {"others_that_r²SCAN+rVV10_relaxed_to_within_0.01_to_0.2_eV_a_cell": 0, "some_with_other_sites_or_bonds (which needn't be the next lowest)": [{"r²SCAN+rVV10_energy_above_this_one_eV_a_cell": 1.0, "added_atoms": "12 H bonded to 3 Rh. Broken bonds of the surface's own: 24. New ones: 24."}]}, "structure": {"about": "Relaxed in r²SCAN+rVV10, in Cartesian Å, and without its 36 deepest atoms.", "cell": [[9.279, 0.0, 0.0], [-4.639, 8.036, 0.0], [0.0, 0.0, 28.0]], "added": ["H -2.32 4.02 11.72", "H 2.32 6.70 11.72", "H 2.32 1.34 11.72", "H 4.64 2.68 11.72", "H 6.96 1.34 11.72", "H 0.00 5.36 11.72", "H -4.64 8.03 11.72", "H 0.00 8.03 11.72", "H 0.00 2.68 11.72", "H 2.32 4.02 11.72", "H -2.32 6.70 11.72", "H 4.64 5.36 11.72"], "others": ["Rh 1.55 5.36 10.75", "Rh 6.19 2.68 10.75", "Rh 1.55 0.00 10.75", "Rh 1.55 8.04 10.75", "Rh 1.55 2.68 10.75", "Rh 3.87 1.34 10.75", "Rh -3.09 5.36 10.74", "Rh -0.77 1.34 10.74", "Rh -0.77 4.02 10.74", "Rh 3.87 6.70 10.74", "Rh -0.77 6.70 10.74", "Rh 3.87 4.02 10.74", "Rh 5.41 1.34 8.54", "Rh 0.77 4.02 8.54", "Rh 5.41 6.70 8.54", "Rh 7.73 2.68 8.54", "Rh -1.55 8.03 8.54", "Rh 3.09 2.68 8.54", "Rh 3.09 5.36 8.54", "Rh 0.77 6.70 8.54", "Rh 5.41 4.02 8.54", "Rh 3.09 8.03 8.54", "Rh 0.77 1.34 8.54", "Rh -1.55 5.36 8.54"]}, "second_search": {"method": "A random sample of series was searched again, twice as hard and from another seed, with the same DFT. The rest of this record is the first search's.", "lowest_structure_in_r²SCAN+rVV10": "The added atoms lie on the surface, and break none of its back bonds.", "mean_energy_of 1/2 H₂(g) → H(surface), eV": {"r²SCAN+rVV10": -0.59, "RPBE": -0.31, "rev-vdW-DF2": -0.48}, "change_of_the_work_function_eV": {"r²SCAN+rVV10": 0.03, "RPBE": 0.01, "rev-vdW-DF2": -0.09}}, "notes_on_the_results": {"doubts": ["It's magnetic in r²SCAN+rVV10 (5.5 μB over all atoms) but hardly or not at all in RPBE, so that may be r²SCAN's known excess of magnetism.", "Of the starting surface: It's magnetic in r²SCAN+rVV10 (10.3 μB over all atoms) but hardly or not at all in RPBE, so that may be r²SCAN's known excess of magnetism."]}, "run_times": ["r²SCAN+rVV10 relaxation of the starting surface in our DFT code, with other functionals' single points (60 atoms): 2,460 s on 16 vCPUs (AMD EPYC).", "r²SCAN+rVV10 relaxations of a gas in our DFT code, with other functionals' single points, 3 runs (1 to 2 atoms): 29 to 394 s each on 8 vCPUs (AMD EPYC).", "relaxations with the treatment undone, on the learned potential PET-MAD-S (1.6): 12 s on 32 vCPUs (AMD EPYC 9755).", "r²SCAN+rVV10 relaxations of the surfaces that products leave behind, in our DFT code, with other functionals' single points, 2 runs (59 to 71 atoms): 1,342 to 1,596 s each on 32 vCPUs (AMD EPYC).", "basin hopping on the learned potentials PET-MAD-XS and PET-MAD-S (1.6), 4 runs (72 atoms): 1,321 to 4,011 s each on 16 vCPUs (AMD EPYC, Intel Xeon).", "r²SCAN+rVV10 relaxations of a coverage's candidates in our DFT code, with other functionals' single points, 2 runs (72 atoms): 7,091 to 7,172 s each on 32 vCPUs (AMD EPYC).", "relaxations with a learned potential, and not DFT (72 atoms): 2 s on one shared H100."]}